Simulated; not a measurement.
{"conductor": "CuAl2 (θ phase)", "boundary": "(211) twin boundary", "disorientation_deg": 68, "guest": "Ta in place of Al", "series": ["The resistance that guests add to the (211) twin boundary of CuAl2 (θ phase)", "The resistance that Ta adds to conductors' grain boundaries"], "method": "Landauer transmission at zero bias between two semi-infinite perfect crystals, from plane-wave PAW DFT in our DFT code, in r²SCAN, PBEsol and LAK (the meta-GGA of Lebeda, Aschebrock and Kümmel), all on one structure. The junction's potential comes from a slab of 120 atoms, with about 15 Å or more of each crystal, k-points that span 38 Å or more, a Gaussian smearing of 0.1 eV and no search for lower electronic states. Each crystal's potential comes from a bulk run of its own. The plane waves fade out smoothly around 450 eV in r²SCAN, 360 eV in PBEsol and 570 eV in LAK. The conductance per area, G, is averaged over the electrons' energies at 300 K, with the atoms at rest, and is summed over 969 inequivalent k-points in r²SCAN, which the program refined. With G₁ and G₂ the perfect crystals' ballistic conductances, the specific resistance is 1/G − (1/G₁ + 1/G₂)/2, a formula that takes the arriving electrons' directions to be randomised. 1 fΩ m² is 10⁻¹⁵ Ω m². Those sizes and methods are of the cell with 2.71 guests per nm². The clean boundary has the same cutoffs, in its own repeat.", "structure_found_by": "The clean boundary is flat, ordered and at 0 K. 873 trials on interatomic potentials, ranked by the learned potential PET-MAD, proposed its forms, at the crystal's own composition. r²SCAN relaxed the best in a periodic bicrystal, whose boundaries are about 14 Å apart, and this is the lowest that ended soundly, or the simplest that ties with it. It was then set between two perfect crystals at r²SCAN's lattice, which were held at the offset of that bicrystal's grains, and r²SCAN relaxed the 19 Å between them again, in a slab with about 7 Å or more of each. At 1.36 guests per nm², a learned potential proposed the guest's sites, r²SCAN relaxed 8 of them, and the lowest sound one was taken. Each denser cell starts from that site in a smaller repeat, with no new search, so it needn't be the lowest form at its coverage, and whether it would form wasn't calculated. Every cell was relaxed as a bicrystal with guests at one of its two boundaries, whose grains could part and slide, and then between perfect crystals as the clean one was. The guests are an ordered array, and not a random one. The dilute guest had no moment over 0.1 μB, so no cell has spin.", "tests": "On 15 ordered grain boundaries in 11 conductors, 25 Å of each crystal in the slab changed the resistance by at most 0.5%. Relaxing a region about 10 Å thicker around each of those boundaries changed its resistance by at most 2%. As a second code, SIESTA with TBtrans repeated 200 of our smaller ordered boundaries in PBEsol, on the same structures and by the same formula. Of those, 95 had a guest, and 183 were drawn at random. It gave no result on 2 more. Our DFT code's whole resistance differed from SIESTA's by a median 1.3%, and by at most 20%. In seven null tests, in which the guest was the host's own atom in a shaken supercell, the resistance came within 1.5% of the clean boundary's, and our margin for a real change is twice that. Without the refined run, what the guests add in the main method moved by a median 0.2% of the clean boundary's resistance, and by at most 3%, in 51 cells of 19 cases. A null test at copper's coherent twin was then 3.6% off, so without that run the margin is 7% at a boundary that reflects under a tenth.", "lab_check": "We found no usable measurement of what a known amount of an impurity adds to a boundary's resistance. On elemental metals' clean boundaries this method missed its lab check, as in earlier studies, since real polycrystals resisted up to several times as much.", "doubts": ["Some of these results are doubtful; see the notes after them."], "the_dilute_site": {"about": "In r²SCAN, PBEsol and RPBE, on r²SCAN's structures, scaled to each method's lattice, at a fixed length and at 0 K. A negative energy favours the boundary over the guest's lowest such site in the bulk. In 20 tests, twice the area moved such an energy by about 0.04 eV on average (3 to 6% of the mean size), and by 0.2 eV at most. The lab check above isn't of these energies.", "sort": "in place of Al", "distance_from_the_boundary's_plane_A": 0.78, "segregation_energy_eV": {"r²SCAN": -0.65, "PBEsol": -0.63, "RPBE": -0.6}}, "by_coverage": [{"guests_per_nm2": 1.36, "guests'_spacing_along_their_rows_and_between_those_A": [8.4, 8.8], "doubts": ["Some of these results are doubtful; see the notes after them."], "results": {"r²SCAN": {"specific_resistance_fOhm_m2": 1.04, "conductance_per_fOhm_m2": 0.4781, "perfect_crystal's_ballistic_conductance_per_fOhm_m2": 0.952, "percent_of_channels_reflected": 49.8, "program's_estimate_of_the_k_sum's_error_in_the_conductance_percent": 0.8}, "PBEsol": {"specific_resistance_fOhm_m2": 0.987, "conductance_per_fOhm_m2": 0.5001, "perfect_crystal's_ballistic_conductance_per_fOhm_m2": 0.988, "percent_of_channels_reflected": 49.4, "program's_estimate_of_the_k_sum's_error_in_the_conductance_percent": 0.8}, "LAK": {"specific_resistance_fOhm_m2": 1.07, "conductance_per_fOhm_m2": 0.4673, "perfect_crystal's_ballistic_conductance_per_fOhm_m2": 0.933, "percent_of_channels_reflected": 49.9, "program's_estimate_of_the_k_sum's_error_in_the_conductance_percent": 0.8}}, "clean_boundary's_specific_resistance_fOhm_m2": {"r²SCAN": 0.914, "PBEsol": 0.867, "LAK": 0.948}, "added_resistance_fOhm_m2": {"r²SCAN": 0.128, "PBEsol": 0.12, "LAK": 0.12}, "added_as_percent_of_the_clean": {"r²SCAN": 14, "PBEsol": 14, "LAK": 13}, "agreement": "All 3 methods with a value have it raise the resistance, by 13% to 14%.", "in_r²SCAN": {"guest's_neighbours_within_1.25_times_its_shortest_bonds_A": {"Al": [2.68, 2.81, 2.82, 2.83, 2.87, 2.89, 2.99], "Cu": [2.7, 2.74, 2.8, 2.85, 2.92, 3.0, 3.04]}, "widening_over_the_clean_boundary_A": 0.03, "grains'_slide_from_the_start_A": 0.17, "largest_change_in_a_distance_under_3.5_A_from_the_start_A": 0.05, "guest's_Bader_charge_e": 0.35}, "notes_on_the_results": {"doubts": ["In r²SCAN and PBEsol and LAK this cell or the clean one lacks the second, refined self-consistent run, so their difference is less sure."]}}, {"guests_per_nm2": 2.71, "guests'_spacing_along_their_rows_and_between_those_A": [4.9, 7.6], "doubts": ["Some of these results are doubtful; see the notes after them."], "results": {"r²SCAN": {"specific_resistance_fOhm_m2": 1.23, "conductance_per_fOhm_m2": 0.4379, "perfect_crystal's_ballistic_conductance_per_fOhm_m2": 0.95, "percent_of_channels_reflected": 53.9, "program's_estimate_of_the_k_sum's_error_in_the_conductance_percent": 0.7}, "PBEsol": {"specific_resistance_fOhm_m2": 1.16, "conductance_per_fOhm_m2": 0.4606, "perfect_crystal's_ballistic_conductance_per_fOhm_m2": 0.987, "percent_of_channels_reflected": 53.3, "program's_estimate_of_the_k_sum's_error_in_the_conductance_percent": 0.7}, "LAK": {"specific_resistance_fOhm_m2": 1.25, "conductance_per_fOhm_m2": 0.4313, "perfect_crystal's_ballistic_conductance_per_fOhm_m2": 0.932, "percent_of_channels_reflected": 53.7, "program's_estimate_of_the_k_sum's_error_in_the_conductance_percent": 0.7}}, "clean_boundary's_specific_resistance_fOhm_m2": {"r²SCAN": 0.914, "PBEsol": 0.867, "LAK": 0.948}, "added_resistance_fOhm_m2": {"r²SCAN": 0.317, "PBEsol": 0.291, "LAK": 0.298}, "added_as_percent_of_the_clean": {"r²SCAN": 35, "PBEsol": 34, "LAK": 31}, "agreement": "All 3 methods with a value have it raise the resistance, by 31% to 35%.", "in_r²SCAN": {"guest's_neighbours_within_1.25_times_its_shortest_bonds_A": {"Cu": [2.67, 2.71, 2.75, 2.88, 2.98, 2.99, 3.05], "Al": [2.7, 2.83, 2.84, 2.86, 2.86, 2.89, 3.0]}, "widening_over_the_clean_boundary_A": 0.01, "grains'_slide_from_the_start_A": 0.47, "largest_change_in_a_distance_under_3.5_A_from_the_start_A": 0.22, "guest's_Bader_charge_e": 0.44}, "notes_on_the_results": {"doubts": ["From its start at the searched site the grains slid by 0.5 Å, and neighbours' distances changed by up to 0.2 Å. So the boundary has changed its form, and the added resistance includes that.", "In r²SCAN and PBEsol and LAK this cell or the clean one lacks the second, refined self-consistent run, so their difference is less sure."]}}], "the_boundary": {"about": "In r²SCAN, for the clean boundary in the periodic bicrystal. A bond joins unlike atoms within 3.2 Å. An atom is disturbed if its neighbours lie, as a root mean square, over a tenth of the shortest bond from their places in either grain.", "lattice_constants_A": [6.001, 6.001, 4.8], "energy_J_m2": 0.283, "excess_volume_A3_per_A2": 0.0, "repeat's_area_A2": 36.9, "the_boundary's_plane_is": "no mirror or glide plane", "disturbed_atoms_per_nm2": 35.2, "net_bonds_missing_per_nm2": 2.7, "shortest_distances_A": {"bicrystal": {"Al–Al": 2.63, "Al–Cu": 2.45, "Cu–Cu": 2.38}, "bulk": {"Al–Al": 2.7, "Al–Cu": 2.56, "Cu–Cu": 2.4}}}, "structure_at_2.71_guests_per_nm2": {"guest's_place_among_the_atoms_between_counted_from_0": 21, "repeat_in_the_plane_A": [[7.6847, 0.0, 0.0], [0.8445, 4.8015, 0.0]], "lower_crystal": {"fills_the_heights_below_A": 4.831, "vectors_A": [[0.8445, 4.8015, 0.0], [-7.6847, 0.0, 0.0], [-3.8423, -1.8753, 2.3425]], "atoms_A": [["Cu", 8.484, 4.676, 6.588], ["Cu", 6.985, 6.139, 7.759], ["Al", 12.323, 5.276, 8.293], ["Al", 6.988, 3.664, 8.397], ["Al", 9.98, 3.133, 7.972], ["Al", 9.332, 5.808, 8.718]]}, "atoms_between_A": [["Cu", 2.3, 3.217, 5.407], ["Al", 5.289, 0.211, 5.637], ["Al", 7.642, 2.351, 5.957], ["Al", 2.3, 0.74, 6.05], ["Al", 4.642, 2.884, 6.385], ["Cu", 8.48, 4.682, 6.583], ["Cu", 6.133, 1.346, 7.766], ["Al", 2.289, 3.143, 7.966], ["Al", 3.795, 0.479, 8.296], ["Al", 6.999, 3.674, 8.411], ["Al", 0.799, 1.028, 8.699], ["Cu", 4.641, 2.805, 8.954], ["Cu", 3.12, 4.267, 10.085], ["Al", 6.094, 1.246, 10.333], ["Al", 0.738, 3.446, 10.712], ["Al", 3.106, 1.789, 10.754], ["Al", 5.398, 4.008, 11.137], ["Cu", 0.742, 0.96, 11.195], ["Cu", 6.792, 2.442, 12.35], ["Al", 2.937, 4.103, 12.625], ["Al", 4.606, 1.557, 13.146], ["Ta", 7.928, 4.672, 13.287], ["Al", 1.288, 2.011, 13.358], ["Cu", 5.163, 3.974, 13.678], ["Cu", 6.658, 2.427, 14.781], ["Al", 2.842, 0.581, 15.133], ["Al", 5.718, 0.146, 15.597], ["Al", 1.207, 3.363, 15.616], ["Al", 4.357, 2.777, 15.829], ["Cu", 0.497, 0.974, 15.905], ["Cu", 2.832, 4.283, 17.203], ["Al", 6.684, 2.482, 17.382], ["Al", 4.305, 0.348, 17.797], ["Al", 1.994, 1.937, 17.83], ["Al", 8.193, 4.632, 18.15], ["Cu", 4.344, 2.818, 18.379], ["Cu", 5.857, 1.352, 19.53], ["Al", 2.854, 4.345, 19.762], ["Al", 0.525, 2.201, 20.056], ["Al", 5.852, 3.819, 20.186], ["Al", 3.507, 1.677, 20.505], ["Cu", 8.196, 4.677, 20.698], ["Cu", 2.007, 3.208, 21.88], ["Al", 5.858, 1.418, 22.087], ["Al", 4.354, 4.076, 22.421], ["Al", 1.175, 0.879, 22.514], ["Al", 7.35, 3.546, 22.834], ["Cu", 3.515, 1.751, 23.06]], "upper_crystal": {"fills_the_heights_above_A": 23.634, "vectors_A": [[-0.8445, -4.8015, 0.0], [7.6847, 0.0, 0.0], [3.8423, 1.8753, 2.3425]], "atoms_A": [["Cu", -0.331, -0.129, 20.706], ["Cu", 1.168, -1.592, 21.878], ["Al", -4.17, -0.729, 22.411], ["Al", 1.165, 0.883, 22.515], ["Al", -1.826, 1.415, 22.09], ["Al", -1.178, -1.261, 22.836]]}}, "notes_on_the_results": {"doubts": ["Its disturbed atoms lie in separate layers, or spread over more than 9 Å, so it may include a fault beside the named boundary, and its values are those of the whole."]}, "run_times": ["r²SCAN relaxation between two leads, in our DFT code (84 atoms): 11 s on one H200.", "r²SCAN relaxation of a bicrystal and its third vector, in our DFT code, 2 runs (144 atoms): 82 to 108 s each on 32 vCPUs (AMD EPYC, AMD EPYC 9755).", "r²SCAN relaxation between two leads, in our DFT code, 2 runs (84 to 168 atoms): 80 to 156 s each on 32 vCPUs (AMD EPYC 9755).", "r²SCAN transmission in our DFT code, 2 runs (120 to 240 atoms): 2,576 to 3,236 s each on 32 vCPUs (AMD EPYC, Intel Xeon).", "PBEsol transmission in our DFT code (240 atoms): 190 s on one H100.", "LAK transmission in our DFT code (240 atoms): 313 s on one H100.", "PBEsol transmission in our DFT code, 2 runs (120 atoms): 1,050 to 2,397 s each on 32 vCPUs (AMD EPYC 9755, Intel Xeon).", "LAK transmission in our DFT code, 2 runs (120 atoms): 1,526 to 2,132 s each on 32 vCPUs (AMD EPYC, Intel Xeon).", "r²SCAN relaxation of a bicrystal and its third vector, in our DFT code, 2 runs (72 atoms): 61 to 87 s each on 16 vCPUs (AMD EPYC, Intel Xeon).", "r²SCAN transmission in our DFT code (120 atoms): 163 s on one H100."]}